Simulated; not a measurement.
{"formula": "Ca2CdAs2", "space_group": "Cmc2_1", "property": "electronic permittivity and Born charges", "method": {"name": "HSE06 perturbation theory, with the ions held, on the structure from r²SCAN+rVV10", "program": "dft", "known_error": "In our tests of HSE06 on 19 crystals without moments, the electronic permittivity was typically 2% from the measured one, and at worst 35% too low."}, "notes": ["The indices and the reflectance, at normal incidence, hold well below the gap and above the vibrations, and the polarisability is by Clausius and Mossotti's relation. A single permittivity is a mean over directions, and the single index and the reflectance follow from the mean electronic permittivity. The principal indices are listed lowest first, and the birefringence is their spread.", "Tensors have x along a and y in the plane of a and b, and a Born tensor is that of the atom at its site's listed position, with a row for each direction of the field. An element's sites are numbered in the structure's order.", "The structure's stability wasn't tested in HSE06.", "The remaining notes are on the crystal's structure and ground state.", "The gap in r²SCAN+rVV10 is typically 20 to 30% too narrow, by our tests."], "caution": "Some of these results are doubtful; see the notes after them.", "values": {"electronic_permittivity": 8.89, "refractive_index": 2.98, "principal_refractive_indices": [2.946, 2.974, 3.025], "birefringence": 0.078, "reflectance_below_the_gap": 0.248, "electronic_polarisability_Å3_per_formula_unit": 21.7, "electronic_permittivity_tensor": [[8.85, 0, 0], [0, 9.15, 0], [0, 0, 8.68]], "born_charges_e": [{"site": "Ca1", "mean": 1.99, "tensor": [[2.31, 0, 0], [0, 1.42, -0.16], [0, -0.14, 2.23]]}, {"site": "Ca2", "mean": 2.46, "tensor": [[2.38, 0, 0], [0, 3.13, -0.32], [0, -0.49, 1.88]]}, {"site": "Cd", "mean": 1.67, "tensor": [[1.79, 0, 0], [0, 1.57, -0.13], [0, 0.2, 1.67]]}, {"site": "As1", "mean": -3.07, "tensor": [[-3.31, 0, 0], [0, -3.29, -0.24], [0, -0.05, -2.63]]}, {"site": "As2", "mean": -3.05, "tensor": [[-3.17, 0, 0], [0, -2.83, 0.5], [0, 0.19, -3.15]]}]}, "structure": {"cell": {"a": 4.298, "b": 16.37, "c": 7.125}, "sites": [["Ca", "4a", 0, 0.0327, 0], ["Ca", "4a", 0, 0.2001, 0.3433], ["Cd", "4a", 0, 0.4015, 0.1643], ["As", "4a", 0, 0.1807, 0.7708], ["As", "4a", 0, 0.4356, 0.7879]], "relaxed_in": "r²SCAN+rVV10", "starting_structure": "a measured one from the Crystallography Open Database"}, "ground_state": {"method": "r²SCAN+rVV10", "program": "dft", "energy_above_hull_meV_per_atom": 0, "magnetic_order": "none"}, "notes_on_the_results": {"notes": ["Those differ slightly, which adds to the error of any difference between the runs, and can by itself fail a check.", "The field's k-mesh was a little too coarse. So HSE06's response is corrected by two thirds of the change that r²SCAN shows from that mesh to a converged one, since HSE06's electronic permittivity changed by about that share in our tests. Uncorrected, the mean electronic permittivity is 8.69.", "Where the gap without exact exchange is narrow or closed, as it is here, HSE06's electronic permittivity can be far off."]}, "run_times": {"this_property": ["HSE06 single point (10 atoms, 45 k-points): 20 s on 16 vCPUs (AMD EPYC).", "HSE06 DFPT permittivity and Born charges with their ground state (10 atoms, 45 k-points): 13 min on 32 vCPUs (AMD EPYC).", "r²SCAN DFPT permittivity and Born charges with their ground state (10 atoms, 45 k-points): 77 s on 16 vCPUs (AMD EPYC).", "r²SCAN DFPT permittivity and Born charges with their ground state (10 atoms, 120 k-points, further k-points of its own for the field's response): 37 s on 16 vCPUs (AMD EPYC).", "Together these used 7.7 vCPU-hours."]}}